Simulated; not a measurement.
{"formula": "ZnSiO3", "space_group": "C2/c", "property": "core-level shift in X-ray photoemission", "of": {"line": "O 1s", "reference": "IrO₂, in space group 136"}, "method": {"name": "r²SCAN without spin–orbit coupling, with a core electron taken out of one atom in a supercell of 60 atoms, and the valence electrons relaxed (ΔSCF). Our own script subtracts the reference crystal's result", "program": "VASP 6.6.1, with our DFT code and pydefect 0.10.1 for a charged supercell's images", "known_error": "In our tests on 16 lines of oxides with a gap, 11 shifts were 0.4 to 1.5 eV above the measured ones, by 1.1 on average, and the others, which were Ti's and those of the narrow-gap Bi₂O₂Se, were up to 0.8 below them."}, "notes": ["The hole leaves the supercell charged. The screening part includes a correction of +0.78 eV for its periodic images, with the electrons' permittivity of 3.0 to 3.2 that our DFT code gives in r²SCAN.", "Counted from the valence band's top, as the known error's measurements of such crystals are too, a shift tells as much of that top as of the atom's charge. Counted from the Fermi level, as most spectra are, the line would lie higher by up to that top's real distance from the conduction band. The top is r²SCAN's, whose error differs between kinds of state, so a small shift between two crystals with unlike tops may be the functional's.", "The sites of O are numbered as the structure lists them, and a value without a site is the mean over its atoms.", "A positive shift is a higher binding energy than the reference's. The initial-state part is from the level's depth in the ground state, and the screening part is positive where the hole is screened less well than in the reference. Satellites, vibrations and surfaces are left out.", "The level's depth is from the crystal's own cell, and the screening part from two runs of the supercell with the same settings, with the hole and without. There the hole's atom is a species of its own, and the others may have softer PAW files.", "The reference was calculated at its measured structure.", "The remaining notes are on the crystal's structure and ground state.", "The measured crystal that matches it was made under high pressure, and may be only metastable at normal pressure.", "The gap in r²SCAN is typically 20 to 30% too narrow, by our tests."], "structure": {"cell": {"a": 9.8, "b": 9.205, "c": 5.294, "beta": 111.73}, "sites": [["Zn", "4e", 0, 0.109, 0.25], ["Zn", "4e", 0, 0.7661, 0.25], ["Si", "8f", 0.1976, 0.4154, 0.2334], ["O", "8f", 0.1207, 0.2606, 0.1253], ["O", "8f", 0.1231, 0.0865, 0.644], ["O", "8f", 0.1448, 0.4735, 0.4737]], "relaxed_in": "r²SCAN", "starting_structure": "a measured one from the Crystallography Open Database"}, "values": {"binding_energy_from_the_valence_band_top_eV": 529.2, "binding_energy_shift_eV": -0.8, "initial_state_part_eV": -3.39, "screening_part_eV": 2.6, "binding_energy_from_the_valence_band_top_by_site_eV": {"O1": 528.88, "O2": 529.01, "O3": 529.71}, "binding_energy_shift_by_site_eV": {"O1": -1.12, "O2": -0.99, "O3": -0.29}, "initial_state_part_by_site_eV": {"O1": -3.58, "O2": -3.37, "O3": -3.23}, "screening_part_by_site_eV": {"O1": 2.47, "O2": 2.39, "O3": 2.94}, "counted_from": "the valence band's top", "reference_counted_from": "the Fermi level"}, "ground_state": {"method": "r²SCAN", "program": "our DFT code", "energy_above_hull_meV_per_atom": 28, "magnetic_order": "none"}, "run_times": {"this_property": ["Our DFT code, r²SCAN DFPT permittivity and Born charges with their ground state (20 atoms, 45 k-points, 96-point k-mesh for the field's response in a reduced basis): 3.2 min on 16 vCPUs (Intel Xeon).", "pydefect, image-charge correction: 1 s on 4 vCPUs (AMD EPYC).", "Its runs, timed or not, include those on its reference."]}}